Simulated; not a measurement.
{"formula": "RhPt3Sn4", "space_group": "P2/m", "property": "optical response and colour of a metal", "method": {"name": "r²SCAN", "program": "dft", "known_error": "In our tests on 21 metals, its reflectance near 633 nm missed the measured one by 4 percentage points in the median, but by 19 to 28 in copper, TiN and AuAl₂, and in an earlier test by 38 in VN."}, "notes": ["The spectrum is that of independent particles, without local fields or spin–orbit coupling. The free electrons' damping isn't calculated, but taken as 0.1 eV. The transitions between bands are smeared by 0.1 eV, and their lifetimes, which would smooth peaks and dips, are left out.", "The lowest plasmon is taken as the first energy at which ε₁ rises through zero with an ε₂ under 2, or under 5 if that zero is sharp. The strongest peak of energy loss can lie far higher. Over 8 eV ε₁ often grazes zero, so the plasmon can be many eV wide, and another zero could have counted. Its energy hasn't been tested against measurement."], "values": {"unscreened_plasma_energy_of_free_electrons_eV": 6.86, "least_unscreened_plasma_energy_over_polarisations_eV": 5.42, "polarisation_of_plasmon_and_onset": "in the direction in which the crystal conducts best", "lowest_plasmon_eV": 15.11, "interband_onset_eV": null, "reflectance_percent": {"450 nm": 54, "550 nm": 53, "633 nm": 57, "650 nm": 58}, "permittivity_at_633_nm": {"ε1": -7.2, "ε2": 9.8}, "interband_ε2": {"0.5 eV": 17, "0.75 eV": 11, "1 eV": 13, "1.25 eV": 21, "1.5 eV": 20, "2 eV": 9.1, "3 eV": 9.9, "5 eV": 9.6}, "plasmonic_quality_−ε1/ε2_at_633_nm": 0.74, "colour_CIELAB": {"L*": 78, "a*": 2, "b*": 1, "C*": 2}, "sunlight_absorbed_by_an_opaque_piece_percent": 35, "daylight_through_a_10_nm_film_percent": 33, "width_of_hyperbolic_range_eV": 0.21, "absorption_of_a_small_sphere_in_water_um2_per_um3": {"400 to 700 nm": 18, "700 to 1350 nm": 7.2}, "mean_interband_ε2_from_800_to_2500_nm": 16}, "structure": {"cell": {"a": 5.521, "b": 4.09, "c": 7.078, "beta": 90.06}, "sites": [["Rh", "1a", 0, 0, 0], ["Pt", "1d", 0.5, 0, 0], ["Pt", "1f", 0, 0.5, 0.5], ["Pt", "1h", 0.5, 0.5, 0.5], ["Sn", "2m", 0.2482, 0, 0.3287], ["Sn", "2n", 0.2435, 0.5, 0.8392]], "relaxed_in": "r²SCAN", "starting_structure": "a guess, made by putting other elements into another crystal's structure, and relaxing or resizing it with learned potentials"}, "ground_state": {"method": "r²SCAN", "program": "dft", "energy_above_hull_meV_per_atom": 0, "magnetic_order": "none"}, "notes_on_the_results": {"notes": ["A reflectance is a flat surface's at normal incidence, and the colour is that of its mirror reflection in daylight. They and ε are means over polarisations. The film is free-standing, and the sunlight is AM1.5G. The sphere is far smaller than the wavelength, and a value for a range is a mean over photon energy.", "The crystal is so anisotropic that the film is calculated from the whole tensor of ε, and not from its mean. The film's value is the daylight that passes through flat grains which are much wider than the wavelength, averaged over all their orientations, for unpolarised light that falls face on. A single crystal 10 nm thick would pass 27 to 39%, depending on its orientation. A film whose grains are far smaller than its thickness would pass 34%, by Bruggeman's effective medium. We haven't tested either model of the grains against a measured film, and grains of a size between them can give a value outside both.", "The free electrons' plasma energy is 6.86 eV (7.7 along b, 7.3 along c and 5.4 along a). The plasmon is given for light polarised in the direction in which the crystal conducts best. With the transitions between bands, the lowest plasmon lies at 15.11 eV, where that polarisation's ε₁ rises through zero and ε₂, with the free electrons' part, is 1.2.", "Up to 8 eV, the mean ε₂ of the transitions between bands has a local peak of 23 at 1.4 eV. For light polarised in the direction in which the crystal conducts best, the ε₂ of the transitions between bands is already over 1 at 0.3 eV, the lowest energy that is looked at, so no onset is given. A clear window, in which it stays under 1 just above the plasmon, is looked for only where the plasmon lies under 5 eV.", "At 633 nm, by axis, ε is −15 + 12i along b, −13 + 13i along c and 6.2 + 5.2i along a. Depending on the polarisation, the reflectance runs from 26 to 75%, a contrast of 49 points.", "Between 0.5 and 5 eV, a small sphere of it in water absorbs with its most prominent peak at 1.40 eV, where its cross-section for each volume is 12 μm² per μm³ and ε is −3.3 + 5.2i for the polarisation that absorbs most. By 5 eV that cross-section has risen further, to 58. The sphere's plasmon needs ε₁ near −3.5 and a small ε₂.", "From 1.89 eV to 2.10 eV the crystal is hyperbolic: ε₁ is negative for one polarisation and positive for another, and in both larger in size than ε₂. The loss matters least at 1.99 eV, where ε is −14 + 11i along b and 6.7 + 5.4i along a. Its lower end is set by the positive ε₁, and just beyond it ε is 4.9 + 5.1i along a. Its upper end is set by the negative ε₁, and just beyond it ε is −11 + 11i along b."]}, "run_times": {"this_property": ["r²SCAN single point with independent-particle optics (8 atoms, 378 k-points, 189-point k-mesh for the optics, 133 bands, k·p interpolation between the k-points): 2.8 min on 4 vCPUs (AMD EPYC)."]}}